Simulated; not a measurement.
{"formula": "KMnO4", "space_group": "Pnma", "property": "band gap under pressure", "method": {"name": "r²SCAN, from cells of slightly less and more volume with the shape and atoms relaxed, at 0 K", "program": "dft", "known_error": "In our tests of r²SCAN on nine mostly stiff crystals without moments, the gap's dE/d ln V was on average 1.0 eV from the measured one and its dE/dP 7 meV per GPa, though a soft crystal's error per GPa can be many times that."}, "notes": ["The remaining notes are on the crystal's structure and ground state.", "The gap in r²SCAN is typically 20 to 30% too narrow, by our tests."], "caution": "Some of these results are doubtful; see the notes after them.", "values": {"gap_slope_with_pressure_meV_per_GPa": -42.4, "gap_slope_with_log_volume_eV": 0.88, "least_direct_gap_slope_with_log_volume_eV": 0.94, "hydrostatic_bulk_modulus_GPa": 20.7}, "structure": {"cell": {"a": 9.041, "b": 5.645, "c": 7.362}, "sites": [["K", "4c", 0.1817, 0.25, 0.1571], ["Mn", "4c", 0.0625, 0.25, 0.6925], ["O", "4c", 0.1869, 0.25, 0.5394], ["O", "4c", 0.4025, 0.25, 0.8973], ["O", "8d", 0.081, 0.0192, 0.8164]], "relaxed_in": "r²SCAN", "starting_structure": "a measured one from the Crystallography Open Database"}, "ground_state": {"method": "r²SCAN", "program": "dft", "energy_above_hull_meV_per_atom": 25, "band_gap_eV": 2.26, "magnetic_order": "none"}, "notes_on_the_results": {"notes": ["With 2% less and more volume (steps of 0.02 in ln V), and the shape and atoms relaxed, the pressure changes by +0.44 and −0.39 GPa, which is a bulk modulus of 20.7 GPa. Each 1% of volume changes a by 0.23%, b by 0.46% and c by 0.31%.", "The r²SCAN gap changes by −17 meV when squeezed and by +18 meV when stretched, so dE/d ln V is 0.88 eV and dE/dP is −42.4 meV per GPa.", "The least direct gap changes by −19 meV when squeezed and by +19 meV when stretched, so its dE/d ln V is 0.94 eV and its dE/dP is −45.1 meV per GPa.", "A slope of under 1 eV in the volume is within the method's error, so even its sign is unsure."]}, "run_times": {"this_property": ["r²SCAN relaxation in a fixed cell, 8 runs (24 atoms, 96 k-points): from 15 s (2 steps) to 30 s (7 steps) on 16 vCPUs (AMD EPYC), summing to 3.1 min.", "r²SCAN single point with band energies, 3 runs (24 atoms, 24 k-points, bands at 30 k-points): 9 s each on 16 vCPUs (AMD EPYC), summing to 27 s.", "Together these used 57 vCPU-minutes."]}}